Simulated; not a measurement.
{"material": "amorphous Ba₀.₇Hf₀.₃O₀.₇₉N₀.₃₄ on 4H-SiC", "family": "amorphous insulators on GaN and silicon carbide", "design": {"channel": "4H-SiC", "host": "Ba", "guest": "Hf", "share": 0.3, "nitrogen": 0.3}, "what": "one periodic stack of amorphous Ba₀.₇Hf₀.₃O₀.₇₉N₀.₃₄ and 4H-SiC(0001), with two interfaces", "formula": "Ba30Hf13C120H24N18O41Si120", "method": "Quenched from the melt with the learned potential PET-MAD, and partly relaxed in r²SCAN with the channel's inner planes held. The barriers use this stack's line-up, HSE06 edges for the channel, and dielectric-dependent PBE0 edges for the vibrating glass. The channel is two mirrored halves, whose backs are capped with hydrogen and face each other across a gap.", "check_against_measurements": {"summary": "Barriers for holes were compared with 18 photoemission values from three groups, mostly of simple oxides on GaN. A change of insulator within one group's values was 0.63 eV off, against 1.03 eV for predicting no change, but among the metal oxides alone it was hardly better than predicting no change. Barriers for electrons failed the same check (1.6 eV off, no better than no change), and oxynitrides, the interface's own dipole and the other properties are unchecked.", "properties": {"barrier for holes": {"bar": "missed, with an error in a change of 0.63 eV, where 0.5 was allowed and predicting no change gives 1.03", "least_change_taken_as_resolved": "0.65 eV"}}, "failed": {"barrier for electrons": "an error in a change of 1.63 eV, against a bar of 0.50 and 1.60 for predicting no change"}}, "known_limit": "Against 12 measured cases on GaN and SiC, ten of this method's conduction edges were within about 0.8 eV, as often high as low. MgO's was about 3 eV too low, and that of an oxide of Al and Ti 1.5 eV too high. So a change in the barrier for electrons between insulators was no better than predicting none.", "caveats": ["By our own rule, a cell is partly crystallised if its cations' strongest Bragg peak is over half a perfect crystal's. Glassy ones have 0.15 to 0.4 of it, and some lie between.", "The hybrid's gaps of these glasses can miss those of real films by about 2 eV either way. Silica's is 9.9 eV against a measured 8.9 (Afanas'ev and Stesmans, 2000), and MgO's barriers on GaN are 2.3 eV for holes and 0.1 for electrons, against a measured 1.2 and 2.8 (Supardan and colleagues, 2019)."], "quench_ps": 13.8, "partly_crystallised": false, "strongest_bragg_peak_of_the_cations": 0.221, "barriers_ev": {"electrons": -0.985, "holes": 1.016}, "r2scan_gap_at_one_k_point_ev": 0.108, "largest_force_left_ev_angstrom": 0.363, "structure_from_learned_potential": {"lattice_angstrom": [[9.228, 5.328, 0.0], [-9.228, 5.328, 0.0], [0.0, 0.0, 52.81]], "sites_fractional": [["Si", 0.9997, 0.5223, 0.5175], ["Si", 0.1438, 0.8111, 0.5141], ["Si", 0.9972, 0.9928, 0.5192], ["Si", 0.1701, 0.3442, 0.5195], ["Si", 0.3362, 0.6728, 0.5187], ["Si", 0.3238, 0.1637, 0.5207], ["Si", 0.4985, 0.5007, 0.5221], ["Si", 0.6715, 0.8378, 0.521], ["Si", 0.4973, 0.0031, 0.5211], ["Si", 0.6779, 0.3437, 0.5232], ["Si", 0.8568, 0.6666, 0.5166], ["Si", 0.8372, 0.1733, 0.5222], ["C", 0.1729, 0.6653, 0.5039], ["C", 0.323, 0.9926, 0.5088], ["C", 0.1621, 0.1693, 0.5079], ["C", 0.339, 0.5059, 0.5072], ["C", 0.5043, 0.8387, 0.508], ["C", 0.4997, 0.3323, 0.5103], ["C", 0.6745, 0.6669, 0.5104], ["C", 0.8355, 0.0049, 0.5083], ["C", 0.6671, 0.17, 0.5096], ["C", 0.8283, 0.4949, 0.5043], ["C", 0.9978, 0.8376, 0.503], ["C", 0.0004, 0.3435, 0.5092], ["Si", 0.1679, 0.6658, 0.4696], ["Si", 0.3318, 0.999, 0.4719], ["Si", 0.1658, 0.1673, 0.4719], ["Si", 0.3347, 0.5008, 0.4716], ["Si", 0.5014, 0.835, 0.472], ["Si", 0.5005, 0.3336, 0.4729], ["Si", 0.6681, 0.6663, 0.4725], ["Si", 0.8335, 0.0014, 0.4722], ["Si", 0.6671, 0.1677, 0.4728], ["Si", 0.8315, 0.4979, 0.4701], ["Si", 0.9993, 0.8344, 0.4691], ["Si", 0.9994, 0.3352, 0.4722], ["C", 0.1667, 0.5, 0.4594], ["C", 0.3333, 0.8333, 0.4594], ["C", 0.1667, 1.0, 0.4594], ["C", 0.3333, 0.3333, 0.4594], ["C", 0.5, 0.6667, 0.4594], ["C", 0.5, 0.1667, 0.4594], ["C", 0.6667, 0.5, 0.4594], ["C", 0.8333, 0.8333, 0.4594], ["C", 0.6667, 1.0, 0.4594], ["C", 0.8333, 0.3333, 0.4594], ["C", 0.0, 0.6667, 0.4594], ["C", 0.0, 0.1667, 0.4594], ["Si", 0.1667, 0.5, 0.4236], ["Si", 0.3333, 0.8333, 0.4236], ["Si", 0.1667, 1.0, 0.4236], ["Si", 0.3333, 0.3333, 0.4236], ["Si", 0.5, 0.6667, 0.4236], ["Si", 0.5, 0.1667, 0.4236], ["Si", 0.6667, 0.5, 0.4236], ["Si", 0.8333, 0.8333, 0.4236], ["Si", 0.6667, 1.0, 0.4236], ["Si", 0.8333, 0.3333, 0.4236], ["Si", 0.0, 0.6667, 0.4236], ["Si", 0.0, 0.1667, 0.4236], ["C", 0.1667, 0.6667, 0.4116], ["C", 0.3333, 0.0, 0.4116], ["C", 0.1667, 0.1667, 0.4116], ["C", 0.3333, 0.5, 0.4116], ["C", 0.5, 0.8333, 0.4116], ["C", 0.5, 0.3333, 0.4116], ["C", 0.6667, 0.6667, 0.4116], ["C", 0.8333, 0.0, 0.4116], ["C", 0.6667, 0.1667, 0.4116], ["C", 0.8333, 0.5, 0.4116], ["C", 0.0, 0.8333, 0.4116], ["C", 0.0, 0.3333, 0.4116], ["Si", 0.1667, 0.6667, 0.3759], ["Si", 0.3333, 0.0, 0.3759], ["Si", 0.1667, 0.1667, 0.3759], ["Si", 0.3333, 0.5, 0.3759], ["Si", 0.5, 0.8333, 0.3759], ["Si", 0.5, 0.3333, 0.3759], ["Si", 0.6667, 0.6667, 0.3759], ["Si", 0.8333, 0.0, 0.3759], ["Si", 0.6667, 0.1667, 0.3759], ["Si", 0.8333, 0.5, 0.3759], ["Si", 0.0, 0.8333, 0.3759], ["Si", 0.0, 0.3333, 0.3759], ["C", 1.0, 0.5, 0.3641], ["C", 0.1667, 0.8333, 0.3641], ["C", 0.0, 0.0, 0.3641], ["C", 0.1667, 0.3333, 0.3641], ["C", 0.3333, 0.6667, 0.3641], ["C", 0.3333, 0.1667, 0.3641], ["C", 0.5, 0.5, 0.3641], ["C", 0.6667, 0.8333, 0.3641], ["C", 0.5, 1.0, 0.3641], ["C", 0.6667, 0.3333, 0.3641], ["C", 0.8333, 0.6667, 0.3641], ["C", 0.8333, 0.1667, 0.3641], ["Si", 1.0, 0.5, 0.3282], ["Si", 0.1667, 0.8333, 0.3282], ["Si", 0.0, 0.0, 0.3282], ["Si", 0.1667, 0.3333, 0.3282], ["Si", 0.3333, 0.6667, 0.3282], ["Si", 0.3333, 0.1667, 0.3282], ["Si", 0.5, 0.5, 0.3282], ["Si", 0.6667, 0.8333, 0.3282], ["Si", 0.5, 1.0, 0.3282], ["Si", 0.6667, 0.3333, 0.3282], ["Si", 0.8333, 0.6667, 0.3282], ["Si", 0.8333, 0.1667, 0.3282], ["C", 0.1667, 0.6667, 0.3163], ["C", 0.3333, 0.0, 0.3163], ["C", 0.1667, 0.1667, 0.3163], ["C", 0.3333, 0.5, 0.3163], ["C", 0.5, 0.8333, 0.3163], ["C", 0.5, 0.3333, 0.3163], ["C", 0.6667, 0.6667, 0.3163], ["C", 0.8333, 0.0, 0.3163], ["C", 0.6667, 0.1667, 0.3163], ["C", 0.8333, 0.5, 0.3163], ["C", 0.0, 0.8333, 0.3163], ["C", 0.0, 0.3333, 0.3163], ["H", 0.1667, 0.6667, 0.296], ["H", 0.3333, 0.0, 0.296], ["H", 0.1667, 0.1667, 0.296], ["H", 0.3333, 0.5, 0.296], ["H", 0.5, 0.8333, 0.296], ["H", 0.5, 0.3333, 0.296], ["H", 0.6667, 0.6667, 0.296], ["H", 0.8333, 0.0, 0.296], ["H", 0.6667, 0.1667, 0.296], ["H", 0.8333, 0.5, 0.296], ["H", 0.0, 0.8333, 0.296], ["H", 0.0, 0.3333, 0.296], ["Si", 0.0008, 0.4977, 0.9974], ["Si", 0.1726, 0.8328, 0.9961], ["Si", 0.0001, 0.995, 0.9997], ["Si", 0.1705, 0.3267, 0.0004], ["Si", 0.344, 0.6535, 0.0014], ["Si", 0.3336, 0.1689, 0.0086], ["Si", 0.4827, 0.5207, 0.0005], ["Si", 0.6659, 0.8367, 0.9985], ["Si", 0.5053, 0.0083, 0.9982], ["Si", 0.6624, 0.342, 0.9982], ["Si", 0.8316, 0.6676, 0.9993], ["Si", 0.8373, 0.1667, 0.9994], ["C", 0.1718, 0.6648, 0.0095], ["C", 0.3369, 0.002, 0.0115], ["C", 0.1623, 0.1593, 0.0135], ["C", 0.3198, 0.4882, 0.0166], ["C", 0.5013, 0.8386, 0.0112], ["C", 0.4964, 0.3435, 0.0109], ["C", 0.6645, 0.6702, 0.0116], ["C", 0.8345, 0.9987, 0.0116], ["C", 0.6691, 0.1737, 0.0107], ["C", 0.8338, 0.5007, 0.0109], ["C", 0.0036, 0.8314, 0.0111], ["C", 0.0027, 0.3326, 0.011], ["Si", 0.1671, 0.6658, 0.0464], ["Si", 0.3336, 0.9987, 0.0479], ["Si", 0.1648, 0.1654, 0.0489], ["Si", 0.3311, 0.4983, 0.0499], ["Si", 0.5008, 0.8349, 0.0472], ["Si", 0.5006, 0.3367, 0.0479], ["Si", 0.6663, 0.6677, 0.0473], ["Si", 0.8331, 0.9991, 0.0473], ["Si", 0.6677, 0.1683, 0.0468], ["Si", 0.8341, 0.4999, 0.0469], ["Si", 0.0007, 0.8326, 0.0469], ["Si", 0.0009, 0.3343, 0.0469], ["C", 0.1667, 0.5, 0.0595], ["C", 0.3333, 0.8333, 0.0595], ["C", 0.1667, 1.0, 0.0595], ["C", 0.3333, 0.3333, 0.0595], ["C", 0.5, 0.6667, 0.0595], ["C", 0.5, 0.1667, 0.0595], ["C", 0.6667, 0.5, 0.0595], ["C", 0.8333, 0.8333, 0.0595], ["C", 0.6667, 1.0, 0.0595], ["C", 0.8333, 0.3333, 0.0595], ["C", 0.0, 0.6667, 0.0595], ["C", 0.0, 0.1667, 0.0595], ["Si", 0.1667, 0.5, 0.0954], ["Si", 0.3333, 0.8333, 0.0954], ["Si", 0.1667, 1.0, 0.0954], ["Si", 0.3333, 0.3333, 0.0954], ["Si", 0.5, 0.6667, 0.0954], ["Si", 0.5, 0.1667, 0.0954], ["Si", 0.6667, 0.5, 0.0954], ["Si", 0.8333, 0.8333, 0.0954], ["Si", 0.6667, 1.0, 0.0954], ["Si", 0.8333, 0.3333, 0.0954], ["Si", 0.0, 0.6667, 0.0954], ["Si", 0.0, 0.1667, 0.0954], ["C", 0.1667, 0.6667, 0.1073], ["C", 0.3333, 0.0, 0.1073], ["C", 0.1667, 0.1667, 0.1073], ["C", 0.3333, 0.5, 0.1073], ["C", 0.5, 0.8333, 0.1073], ["C", 0.5, 0.3333, 0.1073], ["C", 0.6667, 0.6667, 0.1073], ["C", 0.8333, 0.0, 0.1073], ["C", 0.6667, 0.1667, 0.1073], ["C", 0.8333, 0.5, 0.1073], ["C", 0.0, 0.8333, 0.1073], ["C", 0.0, 0.3333, 0.1073], ["Si", 0.1667, 0.6667, 0.143], ["Si", 0.3333, 0.0, 0.143], ["Si", 0.1667, 0.1667, 0.143], ["Si", 0.3333, 0.5, 0.143], ["Si", 0.5, 0.8333, 0.143], ["Si", 0.5, 0.3333, 0.143], ["Si", 0.6667, 0.6667, 0.143], ["Si", 0.8333, 0.0, 0.143], ["Si", 0.6667, 0.1667, 0.143], ["Si", 0.8333, 0.5, 0.143], ["Si", 0.0, 0.8333, 0.143], ["Si", 0.0, 0.3333, 0.143], ["C", 1.0, 0.5, 0.1549], ["C", 0.1667, 0.8333, 0.1549], ["C", 0.0, 0.0, 0.1549], ["C", 0.1667, 0.3333, 0.1549], ["C", 0.3333, 0.6667, 0.1549], ["C", 0.3333, 0.1667, 0.1549], ["C", 0.5, 0.5, 0.1549], ["C", 0.6667, 0.8333, 0.1549], ["C", 0.5, 1.0, 0.1549], ["C", 0.6667, 0.3333, 0.1549], ["C", 0.8333, 0.6667, 0.1549], ["C", 0.8333, 0.1667, 0.1549], ["Si", 1.0, 0.5, 0.1907], ["Si", 0.1667, 0.8333, 0.1907], ["Si", 0.0, 0.0, 0.1907], ["Si", 0.1667, 0.3333, 0.1907], ["Si", 0.3333, 0.6667, 0.1907], ["Si", 0.3333, 0.1667, 0.1907], ["Si", 0.5, 0.5, 0.1907], ["Si", 0.6667, 0.8333, 0.1907], ["Si", 0.5, 1.0, 0.1907], ["Si", 0.6667, 0.3333, 0.1907], ["Si", 0.8333, 0.6667, 0.1907], ["Si", 0.8333, 0.1667, 0.1907], ["C", 0.1667, 0.6667, 0.2027], ["C", 0.3333, 0.0, 0.2027], ["C", 0.1667, 0.1667, 0.2027], ["C", 0.3333, 0.5, 0.2027], ["C", 0.5, 0.8333, 0.2027], ["C", 0.5, 0.3333, 0.2027], ["C", 0.6667, 0.6667, 0.2027], ["C", 0.8333, 0.0, 0.2027], ["C", 0.6667, 0.1667, 0.2027], ["C", 0.8333, 0.5, 0.2027], ["C", 0.0, 0.8333, 0.2027], ["C", 0.0, 0.3333, 0.2027], ["H", 0.1667, 0.6667, 0.2229], ["H", 0.3333, 0.0, 0.2229], ["H", 0.1667, 0.1667, 0.2229], ["H", 0.3333, 0.5, 0.2229], ["H", 0.5, 0.8333, 0.2229], ["H", 0.5, 0.3333, 0.2229], ["H", 0.6667, 0.6667, 0.2229], ["H", 0.8333, 0.0, 0.2229], ["H", 0.6667, 0.1667, 0.2229], ["H", 0.8333, 0.5, 0.2229], ["H", 0.0, 0.8333, 0.2229], ["H", 0.0, 0.3333, 0.2229], ["N", 0.0031, 0.6712, 0.5392], ["N", 0.4657, 0.4814, 0.7957], ["O", 0.3193, 0.6808, 0.5491], ["Ba", 0.8992, 0.8671, 0.8019], ["Ba", 0.4008, 0.7767, 0.9452], ["O", 0.5798, 0.3715, 0.8387], ["O", 0.6276, 0.4588, 0.6158], ["O", 0.7374, 0.7212, 0.8373], ["O", 0.9985, 0.4925, 0.9665], ["O", 0.1196, 0.5112, 0.589], ["N", 0.0305, 0.771, 0.7681], ["N", 0.8724, 0.116, 0.9177], ["O", 0.3931, 0.486, 0.8528], ["Ba", 0.3003, 0.6773, 0.8708], ["Hf", 0.1518, 0.8903, 0.736], ["N", 0.701, 0.7418, 0.7564], ["O", 0.9635, 0.1008, 0.6318], ["O", 0.7899, 0.8455, 0.6807], ["Ba", 0.4653, 0.2921, 0.7532], ["Ba", 0.2161, 0.3114, 0.7032], ["Hf", 0.9129, 0.7449, 0.6767], ["Ba", 0.733, 0.0471, 0.6573], ["Hf", 0.3192, 0.5384, 0.5761], ["O", 0.8504, 0.1786, 0.5532], ["O", 0.4818, 0.335, 0.7075], ["Ba", 0.7103, 0.2187, 0.9394], ["N", 0.3857, 0.9597, 0.8522], ["Hf", 0.3882, 0.3889, 0.8866], ["Ba", 0.2647, 0.0997, 0.9465], ["Hf", 0.1574, 0.6169, 0.6901], ["Hf", 0.847, 0.9637, 0.9434], ["Ba", 0.0825, 0.3808, 0.6318], ["Ba", 0.8256, 0.6362, 0.8773], ["Ba", 0.7812, 0.367, 0.7025], ["N", 0.8218, 0.3112, 0.6111], ["N", 0.2432, 0.7843, 0.7165], ["N", 0.334, 0.5072, 0.908], ["O", 0.2684, 0.248, 0.6578], ["N", 0.1092, 0.7609, 0.8848], ["O", 0.3903, 0.7369, 0.7774], ["Hf", 0.5597, 0.5362, 0.8294], ["Hf", 0.4898, 0.6262, 0.7688], ["O", 0.6743, 0.8525, 0.9671], ["O", 0.4832, 0.0084, 0.552], ["Ba", 0.747, 0.6664, 0.5741], ["O", 0.4604, 0.692, 0.6002], ["O", 0.8222, 0.6733, 0.9692], ["O", 0.3684, 0.509, 0.7406], ["Ba", 0.5794, 0.1966, 0.8684], ["Hf", 0.8356, 0.6541, 0.7491], ["Ba", 0.0951, 0.3655, 0.9361], ["Ba", 0.1517, 0.751, 0.6268], ["O", 0.1842, 0.3661, 0.5499], ["O", 0.3438, 0.0095, 0.7578], ["O", 0.6665, 0.2655, 0.6584], ["Hf", 0.1302, 0.0721, 0.6387], ["N", 0.1974, 0.8519, 0.9647], ["Hf", 0.7737, 0.4423, 0.6358], ["Hf", 0.2069, 0.9503, 0.8655], ["O", 0.5784, 0.4178, 0.8991], ["O", 0.298, 0.1467, 0.5511], ["Ba", 0.9191, 0.0088, 0.8815], ["O", 0.2113, 0.0228, 0.6089], ["O", 0.7048, 0.0839, 0.7042], ["O", 0.2861, 0.379, 0.6016], ["N", 0.0962, 0.9065, 0.6605], ["O", 0.1107, 0.9584, 0.8322], ["O", 0.4845, 0.5078, 0.5535], ["Ba", 0.5664, 0.6027, 0.6997], ["O", 0.7489, 0.4429, 0.7497], ["O", 0.3057, 0.5784, 0.6751], ["N", 0.427, 0.6062, 0.9759], ["Ba", 0.4138, 0.1357, 0.6772], ["N", 0.9973, 0.5801, 0.6637], ["Ba", 0.2137, 0.8896, 0.5678], ["Ba", 0.8681, 0.9766, 0.7212], ["O", 0.0618, 0.4462, 0.7125], ["O", 0.8474, 0.1594, 0.9689], ["Ba", 0.6421, 0.9867, 0.5824], ["Ba", 0.2879, 0.88, 0.8004], ["Ba", 0.2797, 0.2268, 0.8264], ["O", 0.6745, 0.8393, 0.5516], ["O", 0.0119, 0.0047, 0.9685], ["Ba", 0.4668, 0.5308, 0.6358], ["O", 0.9922, 0.9463, 0.5489], ["N", 0.8352, 0.8202, 0.9169], ["O", 0.918, 0.6021, 0.6026], ["O", 0.2042, 0.3081, 0.9712], ["Ba", 0.5979, 0.5717, 0.9413], ["Ba", 0.4997, 0.923, 0.7353], ["Ba", 0.4854, 0.2682, 0.5837], ["O", 0.6383, 0.3521, 0.9681], ["Ba", 0.1322, 0.5559, 0.7547], ["O", 0.5105, 0.021, 0.9674], ["Ba", 0.996, 0.6937, 0.9362], ["Ba", 0.061, 0.1551, 0.5777], ["N", 0.9305, 0.7372, 0.7158], ["Hf", 0.9013, 0.437, 0.5808], ["N", 0.7286, 0.3899, 0.5544], ["O", 0.7279, 0.5669, 0.6647], ["O", 0.1448, 0.0693, 0.727], ["N", 0.2636, 0.1621, 0.8807]]}, "structure_after_r2scan": {"lattice_angstrom": [[9.228, 5.328, 0.0], [-9.228, 5.328, 0.0], [0.0, 0.0, 52.81]], "sites_fractional": [["Si", 0.9984, 0.5212, 0.517], ["Si", 0.1429, 0.811, 0.5134], ["Si", 0.9955, 0.9895, 0.5187], ["Si", 0.1679, 0.3389, 0.519], ["Si", 0.3334, 0.6689, 0.5187], ["Si", 0.3208, 0.1598, 0.52], ["Si", 0.4959, 0.4985, 0.5221], ["Si", 0.6703, 0.8345, 0.5215], ["Si", 0.4974, 0.0012, 0.5206], ["Si", 0.6742, 0.3411, 0.522], ["Si", 0.855, 0.6652, 0.5158], ["Si", 0.8359, 0.1732, 0.5219], ["C", 0.1723, 0.6643, 0.5039], ["C", 0.3233, 0.9913, 0.5083], ["C", 0.16, 0.1659, 0.5074], ["C", 0.3363, 0.503, 0.5072], ["C", 0.5028, 0.8354, 0.5084], ["C", 0.4966, 0.3301, 0.51], ["C", 0.6723, 0.6646, 0.5103], ["C", 0.8335, 0.0032, 0.5087], ["C", 0.6661, 0.1684, 0.5091], ["C", 0.8264, 0.4927, 0.5038], ["C", 0.9965, 0.8362, 0.5025], ["C", 0.9995, 0.3416, 0.509], ["Si", 0.1682, 0.6658, 0.4695], ["Si", 0.3315, 0.9982, 0.4717], ["Si", 0.1653, 0.1666, 0.4717], ["Si", 0.3345, 0.5005, 0.4716], ["Si", 0.5012, 0.8342, 0.4721], ["Si", 0.4997, 0.3331, 0.4728], ["Si", 0.6681, 0.6658, 0.4724], ["Si", 0.8332, 0.0011, 0.4723], ["Si", 0.6671, 0.1672, 0.4726], ["Si", 0.8312, 0.4976, 0.4698], ["Si", 0.9993, 0.8344, 0.4687], ["Si", 0.9994, 0.3353, 0.4721], ["C", 0.1667, 0.5, 0.4594], ["C", 0.3333, 0.8333, 0.4594], ["C", 0.1667, 1.0, 0.4594], ["C", 0.3333, 0.3333, 0.4594], ["C", 0.5, 0.6667, 0.4594], ["C", 0.5, 0.1667, 0.4594], ["C", 0.6667, 0.5, 0.4594], ["C", 0.8333, 0.8333, 0.4594], ["C", 0.6667, 1.0, 0.4594], ["C", 0.8333, 0.3333, 0.4594], ["C", 0.0, 0.6667, 0.4594], ["C", 0.0, 0.1667, 0.4594], ["Si", 0.1667, 0.5, 0.4236], ["Si", 0.3333, 0.8333, 0.4236], ["Si", 0.1667, 1.0, 0.4236], ["Si", 0.3333, 0.3333, 0.4236], ["Si", 0.5, 0.6667, 0.4236], ["Si", 0.5, 0.1667, 0.4236], ["Si", 0.6667, 0.5, 0.4236], ["Si", 0.8333, 0.8333, 0.4236], ["Si", 0.6667, 1.0, 0.4236], ["Si", 0.8333, 0.3333, 0.4236], ["Si", 0.0, 0.6667, 0.4236], ["Si", 0.0, 0.1667, 0.4236], ["C", 0.1667, 0.6667, 0.4116], ["C", 0.3333, 0.0, 0.4116], ["C", 0.1667, 0.1667, 0.4116], ["C", 0.3333, 0.5, 0.4116], ["C", 0.5, 0.8333, 0.4116], ["C", 0.5, 0.3333, 0.4116], ["C", 0.6667, 0.6667, 0.4116], ["C", 0.8333, 0.0, 0.4116], ["C", 0.6667, 0.1667, 0.4116], ["C", 0.8333, 0.5, 0.4116], ["C", 0.0, 0.8333, 0.4116], ["C", 0.0, 0.3333, 0.4116], ["Si", 0.1667, 0.6667, 0.3759], ["Si", 0.3333, 0.0, 0.3759], ["Si", 0.1667, 0.1667, 0.3759], ["Si", 0.3333, 0.5, 0.3759], ["Si", 0.5, 0.8333, 0.3759], ["Si", 0.5, 0.3333, 0.3759], ["Si", 0.6667, 0.6667, 0.3759], ["Si", 0.8333, 0.0, 0.3759], ["Si", 0.6667, 0.1667, 0.3759], ["Si", 0.8333, 0.5, 0.3759], ["Si", 0.0, 0.8333, 0.3759], ["Si", 0.0, 0.3333, 0.3759], ["C", 1.0, 0.5, 0.3641], ["C", 0.1667, 0.8333, 0.3641], ["C", 0.0, 0.0, 0.3641], ["C", 0.1667, 0.3333, 0.3641], ["C", 0.3333, 0.6667, 0.3641], ["C", 0.3333, 0.1667, 0.3641], ["C", 0.5, 0.5, 0.3641], ["C", 0.6667, 0.8333, 0.3641], ["C", 0.5, 1.0, 0.3641], ["C", 0.6667, 0.3333, 0.3641], ["C", 0.8333, 0.6667, 0.3641], ["C", 0.8333, 0.1667, 0.3641], ["Si", 1.0, 0.5, 0.3282], ["Si", 0.1667, 0.8333, 0.3282], ["Si", 0.0, 0.0, 0.3282], ["Si", 0.1667, 0.3333, 0.3282], ["Si", 0.3333, 0.6667, 0.3282], ["Si", 0.3333, 0.1667, 0.3282], ["Si", 0.5, 0.5, 0.3282], ["Si", 0.6667, 0.8333, 0.3282], ["Si", 0.5, 1.0, 0.3282], ["Si", 0.6667, 0.3333, 0.3282], ["Si", 0.8333, 0.6667, 0.3282], ["Si", 0.8333, 0.1667, 0.3282], ["C", 0.1667, 0.6667, 0.3163], ["C", 0.3333, 0.0, 0.3163], ["C", 0.1667, 0.1667, 0.3163], ["C", 0.3333, 0.5, 0.3163], ["C", 0.5, 0.8333, 0.3163], ["C", 0.5, 0.3333, 0.3163], ["C", 0.6667, 0.6667, 0.3163], ["C", 0.8333, 0.0, 0.3163], ["C", 0.6667, 0.1667, 0.3163], ["C", 0.8333, 0.5, 0.3163], ["C", 0.0, 0.8333, 0.3163], ["C", 0.0, 0.3333, 0.3163], ["H", 0.1667, 0.6667, 0.296], ["H", 0.3333, 0.0, 0.296], ["H", 0.1667, 0.1667, 0.296], ["H", 0.3333, 0.5, 0.296], ["H", 0.5, 0.8333, 0.296], ["H", 0.5, 0.3333, 0.296], ["H", 0.6667, 0.6667, 0.296], ["H", 0.8333, 0.0, 0.296], ["H", 0.6667, 0.1667, 0.296], ["H", 0.8333, 0.5, 0.296], ["H", 0.0, 0.8333, 0.296], ["H", 0.0, 0.3333, 0.296], ["Si", 0.9989, 0.4965, 0.9975], ["Si", 0.1731, 0.832, 0.9967], ["Si", 0.0007, 0.9949, 0.9996], ["Si", 0.1714, 0.3272, 0.0009], ["Si", 0.3426, 0.6528, 0.001], ["Si", 0.3337, 0.1694, 0.0097], ["Si", 0.483, 0.5189, 0.0006], ["Si", 0.667, 0.8369, 0.9982], ["Si", 0.5064, 0.0108, 0.9983], ["Si", 0.6611, 0.3415, 0.9984], ["Si", 0.8315, 0.6668, 0.9992], ["Si", 0.8387, 0.1663, 0.9991], ["C", 0.1704, 0.6633, 0.0095], ["C", 0.3369, 0.0025, 0.0115], ["C", 0.1619, 0.159, 0.0136], ["C", 0.3211, 0.4895, 0.0165], ["C", 0.501, 0.8386, 0.0105], ["C", 0.4961, 0.3435, 0.0112], ["C", 0.6646, 0.6702, 0.0113], ["C", 0.8349, 0.9985, 0.0114], ["C", 0.6709, 0.1744, 0.0104], ["C", 0.8329, 0.5003, 0.0109], ["C", 0.0033, 0.8308, 0.0109], ["C", 0.0031, 0.3325, 0.0108], ["Si", 0.1669, 0.6653, 0.0464], ["Si", 0.3334, 0.9988, 0.0481], ["Si", 0.1643, 0.165, 0.0491], ["Si", 0.3311, 0.4984, 0.0499], ["Si", 0.5006, 0.835, 0.0469], ["Si", 0.5005, 0.3369, 0.0483], ["Si", 0.6662, 0.6676, 0.0472], ["Si", 0.8331, 0.9988, 0.0472], ["Si", 0.6684, 0.1685, 0.0468], ["Si", 0.8339, 0.4996, 0.0468], ["Si", 0.0005, 0.8323, 0.0469], ["Si", 0.0009, 0.3341, 0.0469], ["C", 0.1667, 0.5, 0.0595], ["C", 0.3333, 0.8333, 0.0595], ["C", 0.1667, 1.0, 0.0595], ["C", 0.3333, 0.3333, 0.0595], ["C", 0.5, 0.6667, 0.0595], ["C", 0.5, 0.1667, 0.0595], ["C", 0.6667, 0.5, 0.0595], ["C", 0.8333, 0.8333, 0.0595], ["C", 0.6667, 1.0, 0.0595], ["C", 0.8333, 0.3333, 0.0595], ["C", 0.0, 0.6667, 0.0595], ["C", 0.0, 0.1667, 0.0595], ["Si", 0.1667, 0.5, 0.0954], ["Si", 0.3333, 0.8333, 0.0954], ["Si", 0.1667, 1.0, 0.0954], ["Si", 0.3333, 0.3333, 0.0954], ["Si", 0.5, 0.6667, 0.0954], ["Si", 0.5, 0.1667, 0.0954], ["Si", 0.6667, 0.5, 0.0954], ["Si", 0.8333, 0.8333, 0.0954], ["Si", 0.6667, 1.0, 0.0954], ["Si", 0.8333, 0.3333, 0.0954], ["Si", 0.0, 0.6667, 0.0954], ["Si", 0.0, 0.1667, 0.0954], ["C", 0.1667, 0.6667, 0.1073], ["C", 0.3333, 0.0, 0.1073], ["C", 0.1667, 0.1667, 0.1073], ["C", 0.3333, 0.5, 0.1073], ["C", 0.5, 0.8333, 0.1073], ["C", 0.5, 0.3333, 0.1073], ["C", 0.6667, 0.6667, 0.1073], ["C", 0.8333, 0.0, 0.1073], ["C", 0.6667, 0.1667, 0.1073], ["C", 0.8333, 0.5, 0.1073], ["C", 0.0, 0.8333, 0.1073], ["C", 0.0, 0.3333, 0.1073], ["Si", 0.1667, 0.6667, 0.143], ["Si", 0.3333, 0.0, 0.143], ["Si", 0.1667, 0.1667, 0.143], ["Si", 0.3333, 0.5, 0.143], ["Si", 0.5, 0.8333, 0.143], ["Si", 0.5, 0.3333, 0.143], ["Si", 0.6667, 0.6667, 0.143], ["Si", 0.8333, 0.0, 0.143], ["Si", 0.6667, 0.1667, 0.143], ["Si", 0.8333, 0.5, 0.143], ["Si", 0.0, 0.8333, 0.143], ["Si", 0.0, 0.3333, 0.143], ["C", 1.0, 0.5, 0.1549], ["C", 0.1667, 0.8333, 0.1549], ["C", 0.0, 0.0, 0.1549], ["C", 0.1667, 0.3333, 0.1549], ["C", 0.3333, 0.6667, 0.1549], ["C", 0.3333, 0.1667, 0.1549], ["C", 0.5, 0.5, 0.1549], ["C", 0.6667, 0.8333, 0.1549], ["C", 0.5, 1.0, 0.1549], ["C", 0.6667, 0.3333, 0.1549], ["C", 0.8333, 0.6667, 0.1549], ["C", 0.8333, 0.1667, 0.1549], ["Si", 1.0, 0.5, 0.1907], ["Si", 0.1667, 0.8333, 0.1907], ["Si", 0.0, 0.0, 0.1907], ["Si", 0.1667, 0.3333, 0.1907], ["Si", 0.3333, 0.6667, 0.1907], ["Si", 0.3333, 0.1667, 0.1907], ["Si", 0.5, 0.5, 0.1907], ["Si", 0.6667, 0.8333, 0.1907], ["Si", 0.5, 1.0, 0.1907], ["Si", 0.6667, 0.3333, 0.1907], ["Si", 0.8333, 0.6667, 0.1907], ["Si", 0.8333, 0.1667, 0.1907], ["C", 0.1667, 0.6667, 0.2027], ["C", 0.3333, 0.0, 0.2027], ["C", 0.1667, 0.1667, 0.2027], ["C", 0.3333, 0.5, 0.2027], ["C", 0.5, 0.8333, 0.2027], ["C", 0.5, 0.3333, 0.2027], ["C", 0.6667, 0.6667, 0.2027], ["C", 0.8333, 0.0, 0.2027], ["C", 0.6667, 0.1667, 0.2027], ["C", 0.8333, 0.5, 0.2027], ["C", 0.0, 0.8333, 0.2027], ["C", 0.0, 0.3333, 0.2027], ["H", 0.1667, 0.6667, 0.2229], ["H", 0.3333, 0.0, 0.2229], ["H", 0.1667, 0.1667, 0.2229], ["H", 0.3333, 0.5, 0.2229], ["H", 0.5, 0.8333, 0.2229], ["H", 0.5, 0.3333, 0.2229], ["H", 0.6667, 0.6667, 0.2229], ["H", 0.8333, 0.0, 0.2229], ["H", 0.6667, 0.1667, 0.2229], ["H", 0.8333, 0.5, 0.2229], ["H", 0.0, 0.8333, 0.2229], ["H", 0.0, 0.3333, 0.2229], ["N", 0.0002, 0.6696, 0.538], ["N", 0.4687, 0.4268, 0.7952], ["O", 0.312, 0.6699, 0.5494], ["Ba", 0.9193, 0.8152, 0.8021], ["Ba", 0.4078, 0.7934, 0.9465], ["O", 0.574, 0.2918, 0.8344], ["O", 0.6023, 0.4197, 0.6175], ["O", 0.754, 0.654, 0.8344], ["O", 0.9918, 0.4874, 0.9665], ["O", 0.0977, 0.4703, 0.5881], ["N", 0.0453, 0.7142, 0.7683], ["N", 0.8796, 0.1194, 0.9166], ["O", 0.4167, 0.4326, 0.8531], ["Ba", 0.3093, 0.6153, 0.8727], ["Hf", 0.1664, 0.8495, 0.7371], ["N", 0.7157, 0.6932, 0.757], ["O", 0.9573, 0.0632, 0.632], ["O", 0.7945, 0.7911, 0.6807], ["Ba", 0.4737, 0.244, 0.7531], ["Ba", 0.2248, 0.2685, 0.7038], ["Hf", 0.9324, 0.7, 0.6768], ["Ba", 0.7224, 0.9794, 0.6579], ["Hf", 0.3052, 0.5203, 0.5758], ["O", 0.8496, 0.1902, 0.5533], ["O", 0.4855, 0.2788, 0.7067], ["Ba", 0.7273, 0.2397, 0.9398], ["N", 0.4005, 0.8954, 0.8544], ["Hf", 0.4113, 0.335, 0.887], ["Ba", 0.2929, 0.1148, 0.9517], ["Hf", 0.179, 0.5853, 0.6909], ["Hf", 0.8518, 0.9697, 0.9438], ["Ba", 0.0557, 0.3389, 0.6309], ["Ba", 0.8368, 0.6196, 0.8793], ["Ba", 0.792, 0.3227, 0.6998], ["N", 0.7853, 0.2557, 0.6071], ["N", 0.2673, 0.7667, 0.7141], ["N", 0.3432, 0.4421, 0.9077], ["O", 0.2686, 0.2109, 0.6576], ["N", 0.1154, 0.7055, 0.8862], ["O", 0.4008, 0.6875, 0.7761], ["Hf", 0.5734, 0.4708, 0.8279], ["Hf", 0.5021, 0.577, 0.7688], ["O", 0.676, 0.8525, 0.9665], ["O", 0.4853, 0.0069, 0.5516], ["Ba", 0.7533, 0.6479, 0.5732], ["O", 0.4162, 0.675, 0.6029], ["O", 0.8216, 0.6697, 0.969], ["O", 0.3868, 0.459, 0.7404], ["Ba", 0.5974, 0.1457, 0.8682], ["Hf", 0.8502, 0.6062, 0.7489], ["Ba", 0.109, 0.3712, 0.9369], ["Ba", 0.1426, 0.7051, 0.6234], ["O", 0.1797, 0.3519, 0.5496], ["O", 0.3551, 0.9614, 0.7593], ["O", 0.6639, 0.2125, 0.6568], ["Hf", 0.128, 0.038, 0.6382], ["N", 0.2067, 0.8525, 0.9653], ["Hf", 0.7508, 0.3941, 0.6329], ["Hf", 0.2234, 0.8943, 0.8666], ["O", 0.6085, 0.3784, 0.8984], ["O", 0.2885, 0.1345, 0.5501], ["Ba", 0.9495, 0.0132, 0.8834], ["O", 0.2035, 0.9961, 0.6073], ["O", 0.719, 0.0361, 0.7038], ["O", 0.2816, 0.3608, 0.6006], ["N", 0.1, 0.8714, 0.659], ["O", 0.1316, 0.8991, 0.8327], ["O", 0.4811, 0.5037, 0.5535], ["Ba", 0.579, 0.5483, 0.6985], ["O", 0.7601, 0.3955, 0.7473], ["O", 0.327, 0.5437, 0.6772], ["N", 0.4247, 0.6038, 0.9751], ["Ba", 0.4089, 0.0795, 0.6763], ["N", 0.0248, 0.5529, 0.6646], ["Ba", 0.22, 0.8788, 0.5666], ["Ba", 0.8768, 0.925, 0.7212], ["O", 0.0786, 0.4141, 0.7134], ["O", 0.8508, 0.1558, 0.9685], ["Ba", 0.6291, 0.9683, 0.5831], ["Ba", 0.31, 0.8324, 0.802], ["Ba", 0.2854, 0.172, 0.8272], ["O", 0.6759, 0.8325, 0.5522], ["O", 0.0162, 0.0048, 0.9681], ["Ba", 0.4446, 0.5009, 0.6354], ["O", 0.9889, 0.9386, 0.5482], ["N", 0.8432, 0.8235, 0.9167], ["O", 0.8944, 0.5473, 0.604], ["O", 0.2076, 0.3079, 0.9718], ["Ba", 0.5971, 0.5698, 0.9417], ["Ba", 0.5139, 0.8809, 0.7356], ["Ba", 0.4751, 0.2532, 0.5816], ["O", 0.6285, 0.3493, 0.9684], ["Ba", 0.135, 0.5034, 0.7568], ["O", 0.5141, 0.031, 0.9672], ["Ba", 0.004, 0.6989, 0.9377], ["Ba", 0.0568, 0.1375, 0.5773], ["N", 0.9483, 0.7002, 0.7164], ["Hf", 0.8786, 0.3833, 0.5777], ["N", 0.7203, 0.3854, 0.5534], ["O", 0.7468, 0.5167, 0.6655], ["O", 0.1542, 0.028, 0.7301], ["N", 0.2891, 0.1112, 0.8795]]}, "definitions": "The barrier for holes is the channel's valence edge less the insulator's, and that for electrons is the insulator's conduction edge less the channel's. By our own rule, the glass's valence edge passes over one filled level for every 20 anions, which in oxides usually puts it 0.2 to 0.7 eV under the highest, and with nitrogen can put it further. Its conduction edge passes over up to as many empty levels that are spread over fewer than ten atoms.", "run_times": ["r²SCAN and HSE06 on the channel's crystal (8 atoms): 8 s on 16 vCPUs (Intel Xeon).", "melt, quench and vibrations of the glass with PET-MAD, 6 runs (92 atoms): 1,014 to 1,491 s each on 4 vCPUs (AMD EPYC, Intel Xeon).", "r²SCAN relaxation of the glass in the DFT code, 6 runs (92 atoms): 369 to 1,462 s each on 16 vCPUs (Intel Xeon).", "levels of the glass in the DFT code, once with HSE06 and twice with dielectric-dependent PBE0, 6 runs (92 atoms): 585 to 934 s each on 16 vCPUs (Intel Xeon).", "melt and quench of the insulator on the channel with PET-MAD, 10 runs (270 atoms): 1,152 to 1,790 s each on 16 vCPUs (AMD EPYC, Intel Xeon).", "r²SCAN relaxation of the stack in the DFT code, 10 runs (366 atoms): 453 to 1,149 s each on 16 vCPUs (Intel Xeon)."]}